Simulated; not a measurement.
{"formula": "BaPt2InSn", "space_group": "P4/nmm", "property": "optical response and colour of a metal", "method": {"name": "r²SCAN", "program": "dft", "known_error": "In our tests on 21 metals, its reflectance near 633 nm missed the measured one by 4 percentage points in the median, but by 19 to 28 in copper, TiN and AuAl₂, and in an earlier test by 38 in VN."}, "notes": ["The spectrum is that of independent particles, without local fields or spin–orbit coupling. The free electrons' damping isn't calculated, but taken as 0.1 eV. The transitions between bands are smeared by 0.1 eV, and their lifetimes, which would smooth peaks and dips, are left out.", "A reflectance is a flat surface's at normal incidence, and the colour is that of its mirror reflection in daylight. They and ε are means over polarisations. The film is free-standing and has that mean ε, and the sunlight is AM1.5G. The sphere is far smaller than the wavelength, and a value for a range is a mean over photon energy.", "The lowest plasmon is taken as the first energy at which ε₁ rises through zero with an ε₂ under 2, or under 5 if that zero is sharp. The strongest peak of energy loss can lie far higher. Over 8 eV ε₁ often grazes zero, so the plasmon can be many eV wide, and another zero could have counted. Its energy hasn't been tested against measurement."], "caution": "The crystal's structure or ground state is in some doubt; see the notes after the results.", "structure": {"origin_choice": 2, "cell": {"a": 4.813, "c": 10.542}, "sites": [["Ba", "2c", 0.25, 0.25, 0.239], ["Pt", "2a", 0.75, 0.25, 0], ["Pt", "2c", 0.25, 0.25, 0.6206], ["In", "2c", 0.25, 0.25, 0.8794], ["Sn", "2b", 0.75, 0.25, 0.5]], "relaxed_in": "r²SCAN", "starting_structure": "a calculated one from the Open Quantum Materials Database"}, "values": {"unscreened_plasma_energy_of_free_electrons_eV": 4.25, "least_unscreened_plasma_energy_over_polarisations_eV": 2.46, "polarisation_of_plasmon_and_onset": "across c", "lowest_plasmon_eV": 11.04, "interband_onset_eV": null, "reflectance_percent": {"450 nm": 43, "550 nm": 64, "633 nm": 69, "650 nm": 69}, "permittivity_at_633_nm": {"ε1": -12, "ε2": 13}, "interband_ε2": {"0.5 eV": 56, "0.75 eV": 41, "1 eV": 41, "1.25 eV": 36, "1.5 eV": 24, "2 eV": 12, "3 eV": 6.7, "5 eV": 6.5}, "plasmonic_quality_−ε1/ε2_at_633_nm": 0.91, "colour_CIELAB": {"L*": 83, "a*": -1, "b*": 19, "C*": 19}, "sunlight_absorbed_by_an_opaque_piece_percent": 36, "daylight_through_a_10_nm_film_percent": 39, "width_of_hyperbolic_range_eV": 0.0, "absorption_of_a_small_sphere_in_water_um2_per_um3": {"400 to 700 nm": 29, "700 to 1350 nm": 4.3}, "mean_interband_ε2_from_800_to_2500_nm": 38}, "ground_state": {"method": "r²SCAN", "program": "dft", "energy_above_hull_meV_per_atom": 29, "magnetic_order": "none"}, "notes_on_the_results": {"notes": ["The free electrons' plasma energy is 4.25 eV (4.9 across c and 2.5 along c). The plasmon is given for light polarised across c, where the crystal conducts best. That polarisation's ε₁ first rises through zero at 4.02 eV, but with an ε₂ of 5.1 that is too damped to count as a plasmon. The lowest zero that is sharp, or has little loss, is the plasmon at 11.04 eV.", "Up to 8 eV, the mean ε₂ of the transitions between bands has a local peak of 8.0 at 5.3 eV. For light polarised across c, the ε₂ of the transitions between bands is already over 1 at 0.3 eV, the lowest energy that is looked at, so no onset is given. A clear window, in which it stays under 1 just above the plasmon, is looked for only where the plasmon lies under 5 eV.", "At 633 nm, depending on the polarisation, it reflects 71% across c and 65% along c, a contrast of 6 points.", "Between 0.5 and 5 eV, a small sphere of it in water absorbs with its most prominent peak at 2.52 eV, where its cross-section for each volume is 43 μm² per μm³ and ε is −1.8 + 4.5i for the polarisation that absorbs most. By 5 eV that cross-section has risen further, to 56. The sphere's plasmon needs ε₁ near −3.5 and a small ε₂.", "From 2.63 eV to 4.01 eV, ε₁ is negative for one polarisation and positive for another, and that is the widest of several such stretches. But to count as hyperbolic it has to be larger in size than ε₂ in both, and no such range is 0.05 eV wide. Within that stretch it comes nearest at 2.76 eV, where ε is −3.6 + 8.2i across c and 2.0 + 5.6i along c.", "The remaining notes are on the crystal's structure and ground state.", "The crystal lies 29 meV per atom above another structure of this formula, one from OQMD in space group P2_1/m."]}, "run_times": {"this_property": ["r²SCAN single point with independent-particle optics (10 atoms, 256 k-points, 128-point k-mesh for the optics, 174 bands, k·p interpolation between the k-points): 1.9 min on 4 vCPUs (Intel Xeon)."]}}